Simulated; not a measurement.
{"formula": "Ag3BiSb2S6", "space_group": "P-1", "property": "elastic stiffness", "method": {"name": "r²SCAN, from the stresses under strains of about 1% with the atoms relaxed, at 0 K", "program": "dft", "known_error": "In our tests of r²SCAN on semiconductors and insulators without moments, the bulk modulus was typically 6% from the measured one (167 crystals), and the shear modulus 4%, mostly too high (57)."}, "notes": ["The constants are the independent ones, in Voigt's notation, with x along a and y in the plane of a and b.", "The first three moduli are a polycrystal's, as Hill's means of Reuss's and Voigt's bounds, and they give the sound speeds and the Debye temperature. The hydrostatic bulk modulus is a single crystal's, in the limit of zero pressure. The minimum conductivity is Cahill's estimate of what vibrations alone would carry in the same solid fully disordered, at high temperature, and isn't the crystal's.", "An elastically stable crystal can still have unstable vibrations.", "The values leave out spin–orbit coupling.", "The remaining notes are on the crystal's structure and ground state.", "r²SCAN puts Cu's and Ag's filled d levels too high, so such a compound's gap is typically 0.6 to 1.1 eV too narrow, and can close.", "With spin–orbit coupling a gap in r²SCAN is usually too narrow, so it needn't be nearer the real one than the gap without."], "caution": "The crystal's structure or ground state is in some doubt; see the notes after the results.", "values": {"bulk_modulus_GPa": 39.1, "shear_modulus_GPa": 15.0, "young_modulus_GPa": 39.8, "poisson_ratio": 0.33, "elastically_stable": true, "elastic_constants_GPa": {"C11": 69.3, "C12": 35.0, "C13": 25.6, "C22": 54.7, "C23": 23.6, "C33": 64.8, "C44": 11.4, "C55": 10.8, "C66": 24.7, "C14": -0.5, "C15": -0.6, "C16": 0.2, "C24": 4.3, "C25": 0.3, "C26": -1.4, "C34": 1.2, "C35": 0.7, "C36": -1.0, "C45": -2.6, "C46": -1.1, "C56": -1.5}, "density_g_per_cm3": 5.75, "hydrostatic_bulk_modulus_GPa": 38.6, "bulk_modulus_bounds_GPa": [38.6, 39.7], "shear_modulus_bounds_GPa": [13.6, 16.4], "universal_anisotropy_index": 1.1, "bulk_over_shear_modulus": 2.61, "young_moduli_along_x_y_z_GPa": [43.7, 33.1, 52.2], "linear_compressibilities_along_x_y_z_per_TPa": [5.16, 11.4, 9.38], "longitudinal_sound_speed_km_per_s": 3.21, "transverse_sound_speed_km_per_s": 1.61, "mean_sound_speed_km_per_s": 1.81, "debye_temperature_K": 189, "minimum_lattice_thermal_conductivity_W_per_m_K": 0.44}, "structure": {"cell": {"a": 7.84, "b": 8.352, "c": 8.956, "alpha": 100.04, "beta": 104.15, "gamma": 90.11}, "sites": [["Ag", "2i", 0.0068, 0.243, 0.4992], ["Ag", "2i", 0.0989, 0.9199, 0.1414], ["Ag", "2i", 0.2901, 0.582, 0.8476], ["Bi", "2i", 0.4953, 0.7475, 0.4949], ["Sb", "2i", 0.172, 0.4187, 0.1722], ["Sb", "2i", 0.3615, 0.0849, 0.8332], ["S", "2i", 0.0229, 0.8008, 0.7991], ["S", "2i", 0.1446, 0.2966, 0.7965], ["S", "2i", 0.2401, 0.5213, 0.462], ["S", "2i", 0.2703, 0.9798, 0.5409], ["S", "2i", 0.3727, 0.7548, 0.1693], ["S", "2i", 0.4434, 0.2666, 0.1851]], "relaxed_in": "r²SCAN", "starting_structure": "a calculated one from the Open Quantum Materials Database"}, "ground_state": {"method": "r²SCAN", "program": "dft", "energy_above_hull_meV_per_atom": 7, "magnetic_order": "none"}, "notes_on_the_results": {"notes": ["The remaining notes are on the crystal's structure and ground state.", "The ground state's band edges weren't searched for again with spin–orbit coupling, so its gap with that may be too wide."]}, "run_times": {"this_property": ["r²SCAN relaxation in a fixed cell for the elastic constants, 13 runs (24 atoms, 36 k-points): from 33 s (5 steps) to 59 s (6 steps) on 16 vCPUs (AMD EPYC), summing to 10 min."]}}